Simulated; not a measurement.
{"material": "amorphous Y₄₀Al₃₀Hf₁₇Ta₁₃ oxide", "family": "amorphous high-κ oxides", "design": {"base": "Y", "second": "Al", "second_percent": 30, "third": "Hf", "third_percent": 17, "fourth": "Ta", "fourth_percent": 13, "nitrogen": 0}, "nominal_atomic_percent": {"Al": 11.05, "Hf": 6.26, "O": 63.17, "Ta": 4.79, "Y": 14.73}, "method": "One cell of this glass, which learned potentials quenched from the melt and DFT then relaxed. One cell's values scatter about the glass's. Springs kept the hot anions from pairing. So fast a quench leaves more disorder than a real glass has, and the composition may really crystallise or unmix. VASP then calculated the cells in r²SCAN+rVV10 at one k-point, without spin. A cell counts as relaxed if no force is over 0.15 eV/Å. A learned potential proposes how the ions follow a strain or a field, and directions in which it slides are pinned. That can leave one cell's modulus a fifth too high. The moduli are Voigt's averages, an upper bound. Neighbours are counted within 1.32 times the cation's usual distance to its three nearest anions, and their means are over the cations. The mean bond length averages each kind of bond's median. The formation energy is from the elements' crystals and molecules, whose runs had their own cutoff and k-meshes, with no correction. The electrons' responses are plain r²SCAN's. The spectrum is of independent electrons on a finer mesh, with the empty bands raised by HSE06's shift. Tauc's line is fitted where α is 30,000 to 200,000 per cm, and no gap is given where it ends well below the cells' lowest transitions. The index is at 633 nm, from ε∞ in a finite field, with that spectrum's dispersion.", "check_against_measurements": {"summary": "Against measurements on dense films and bulk glasses of oxides and oxynitrides, this method's mean error, and its root-mean-square error in a change, were: density 1% low and 5% (45 cases); Young's modulus 18% low and 21% (29 cases); index 1% high and 3% (34 cases); dielectric constant κ 3% low and 37% (76 cases); Tauc gap 13% low and 23% (31 cases, and 1 with no value). Over amorphous materials of all sorts, they were 1% high and 2% for 50 bond lengths, and 1% high and 13% for 53 coordination numbers. No formation energy or thermal conductivity was compared.", "properties": {"density": {"bar": "met", "least_change_taken_as_resolved": "12%"}, "Young's modulus": {"bar": "missed, with an error in a change of 21% (23% among films), against a bar of 11% and 64% for predicting no change", "least_change_taken_as_resolved": "26%"}, "refractive index": {"bar": "missed, with an error in a change of 4.1% among films, against a bar of 3.5% and 19% for predicting no change", "least_change_taken_as_resolved": "7%"}, "dielectric constant κ": {"bar": "missed, with an error in a change of 37% (45% among films), against a bar of 15% and 90% for predicting no change", "least_change_taken_as_resolved": "57%"}, "Tauc gap": {"bar": "missed, with an error in a change of 23%, against a bar of 9% and 39% for predicting no change", "least_change_taken_as_resolved": "26%"}, "mean bond length": {"bar": "missed, with an error in a change of 2.7% among films, against a bar of 2% and 22% for predicting no change", "least_change_taken_as_resolved": "4%"}, "mean coordination number": {"bar": "missed, with an error in a change of 13% (15% among films), against a bar of 10% and 69% for predicting no change", "least_change_taken_as_resolved": "17%"}}}, "atoms_in_the_cell": {"Al": 11, "Hf": 6, "O": 62, "Ta": 5, "Y": 14}, "density_g_per_cm3": 6.051, "youngs_modulus_gpa": 128.049, "mean_coordination": 5.778, "mean_bond_length_angstrom": 2.111, "formation_energy_ev_per_atom": -3.562, "bulk_modulus_gpa": 129.745, "shear_modulus_gpa": 47.94, "failures": [], "structure_from_the_learned_potential": {"cubic_cell_side_angstrom": 10.739, "positions_angstrom": {"Al": [[1.619, 0.253, 7.594], [3.422, 9.451, 5.624], [1.912, 2.558, 10.037], [4.092, 1.161, 8.766], [1.888, 5.999, 10.269], [10.318, 3.957, 9.332], [7.486, 2.9, 5.093], [6.72, 9.583, 6.261], [2.016, 9.293, 9.761], [6.085, 9.523, 9.203], [4.252, 7.628, 0.326]], "Hf": [[8.303, 6.269, 8.493], [5.716, 3.876, 7.368], [7.466, 7.956, 1.038], [7.86, 6.427, 4.481], [2.115, 9.474, 2.183], [9.195, 1.579, 7.159]], "O": [[1.303, 6.029, 1.178], [9.341, 7.745, 3.774], [7.103, 9.43, 2.436], [1.076, 0.287, 2.76], [7.412, 9.359, 10.34], [7.381, 8.463, 5.078], [6.716, 1.51, 4.308], [8.071, 2.823, 1.385], [6.196, 8.747, 7.636], [9.923, 4.972, 1.236], [8.886, 6.232, 6.314], [3.807, 2.298, 3.446], [9.222, 0.464, 0.917], [10.639, 2.519, 2.648], [8.795, 0.784, 8.921], [3.956, 4.894, 7.73], [3.692, 3.869, 1.608], [0.151, 5.589, 3.703], [3.162, 7.953, 6.455], [5.162, 10.005, 5.433], [3.183, 8.851, 3.942], [10.323, 3.296, 7.645], [0.968, 7.969, 2.798], [5.433, 7.562, 1.571], [2.88, 8.651, 0.529], [7.431, 2.726, 6.902], [1.97, 1.869, 8.383], [8.015, 4.452, 4.419], [6.207, 4.706, 1.444], [5.806, 1.606, 1.214], [9.473, 10.637, 3.85], [3.687, 6.131, 10.356], [1.626, 4.32, 9.568], [5.707, 0.477, 9.117], [2.015, 2.085, 1.078], [0.196, 8.685, 5.706], [6.449, 5.771, 7.679], [0.721, 9.659, 8.492], [10.208, 5.704, 8.882], [0.151, 0.692, 6.638], [3.817, 10.675, 2.053], [8.171, 6.29, 2.294], [9.568, 8.034, 0.892], [7.513, 6.342, 10.412], [8.544, 3.991, 9.811], [4.353, 2.194, 7.295], [5.89, 6.528, 4.202], [3.752, 2.227, 10.203], [3.048, 5.454, 3.798], [0.085, 2.448, 10.367], [9.074, 8.064, 8.457], [1.388, 3.266, 5.099], [1.139, 5.736, 6.447], [6.077, 3.315, 9.239], [0.985, 10.255, 0.31], [9.288, 2.361, 5.195], [5.597, 3.623, 5.294], [3.084, 10.384, 8.74], [8.265, 10.433, 6.324], [4.947, 8.304, 9.668], [1.767, 7.476, 9.293], [2.614, 0.208, 5.986]], "Ta": [[3.984, 1.746, 1.621], [8.079, 4.626, 0.896], [9.303, 9.242, 4.992], [0.153, 1.293, 1.274], [10.333, 6.706, 2.118]], "Y": [[4.784, 4.319, 10.583], [2.139, 3.818, 7.152], [0.338, 7.47, 7.636], [5.45, 8.566, 3.529], [10.152, 4.464, 5.562], [1.846, 6.964, 4.679], [0.515, 1.352, 4.597], [1.669, 4.147, 2.668], [9.638, 9.71, 9.898], [4.672, 1.521, 5.233], [7.334, 1.82, 10.121], [4.989, 4.651, 3.377], [4.551, 7.047, 7.909], [7.691, 0.812, 2.542]]}}, "structure_relaxed_by_dft": {"cubic_cell_side_angstrom": 10.736, "positions_angstrom": {"Al": [[1.618, 0.252, 7.591], [3.424, 9.449, 5.627], [1.917, 2.558, 10.036], [4.092, 1.154, 8.764], [1.873, 6.001, 10.269], [10.32, 3.954, 9.329], [7.472, 2.905, 5.096], [6.718, 9.58, 6.256], [2.009, 9.292, 9.76], [6.087, 9.512, 9.195], [4.249, 7.628, 0.327]], "Hf": [[8.306, 6.247, 8.492], [5.712, 3.869, 7.372], [7.464, 7.955, 1.043], [7.86, 6.43, 4.48], [2.121, 9.481, 2.179], [9.195, 1.585, 7.155]], "O": [[1.297, 6.044, 1.186], [9.334, 7.75, 3.765], [7.106, 9.427, 2.441], [1.086, 0.296, 2.76], [7.405, 9.357, 10.342], [7.393, 8.459, 5.085], [6.71, 1.504, 4.314], [8.082, 2.826, 1.372], [6.194, 8.737, 7.627], [9.922, 4.973, 1.23], [8.885, 6.22, 6.324], [3.797, 2.308, 3.442], [9.213, 0.463, 0.911], [10.641, 2.524, 2.644], [8.795, 0.787, 8.915], [3.949, 4.885, 7.741], [3.681, 3.865, 1.596], [0.143, 5.594, 3.706], [3.159, 7.947, 6.453], [5.161, 10.0, 5.432], [3.18, 8.857, 3.941], [10.333, 3.301, 7.637], [0.971, 7.98, 2.801], [5.433, 7.548, 1.572], [2.881, 8.656, 0.528], [7.436, 2.736, 6.903], [1.973, 1.863, 8.386], [8.007, 4.451, 4.414], [6.21, 4.7, 1.452], [5.818, 1.595, 1.216], [9.481, 10.642, 3.839], [3.672, 6.138, 10.349], [1.626, 4.319, 9.579], [5.708, 0.471, 9.109], [2.022, 2.062, 1.063], [0.202, 8.673, 5.699], [6.444, 5.76, 7.693], [0.715, 9.665, 8.487], [10.221, 5.705, 8.895], [0.151, 0.691, 6.631], [3.827, 10.669, 2.059], [8.166, 6.288, 2.296], [9.561, 8.032, 0.89], [7.509, 6.334, 10.414], [8.545, 3.993, 9.784], [4.363, 2.184, 7.296], [5.89, 6.531, 4.207], [3.763, 2.222, 10.199], [3.045, 5.462, 3.786], [0.088, 2.445, 10.359], [9.06, 8.052, 8.461], [1.391, 3.275, 5.085], [1.137, 5.732, 6.448], [6.077, 3.314, 9.247], [0.983, 10.252, 0.315], [9.277, 2.355, 5.186], [5.603, 3.617, 5.296], [3.083, 10.378, 8.74], [8.258, 10.444, 6.318], [4.955, 8.293, 9.67], [1.742, 7.483, 9.305], [2.617, 0.21, 5.99]], "Ta": [[3.989, 1.75, 1.612], [8.08, 4.636, 0.886], [9.303, 9.25, 4.994], [0.155, 1.284, 1.268], [10.339, 6.719, 2.125]], "Y": [[4.781, 4.332, 10.575], [2.125, 3.819, 7.149], [0.327, 7.467, 7.635], [5.439, 8.564, 3.52], [10.15, 4.464, 5.553], [1.844, 6.97, 4.684], [0.517, 1.355, 4.589], [1.664, 4.142, 2.683], [9.626, 9.709, 9.89], [4.658, 1.519, 5.229], [7.327, 1.812, 10.125], [4.988, 4.652, 3.374], [4.545, 7.037, 7.909], [7.701, 0.817, 2.551]]}}, "run_times": ["melt and quench on the learned potential PET-MAD-S 1.6 (with VASP's single points, to correct its pressure), 6 runs (98 to 103 atoms): 6,567 to 7,632 s each on 4 vCPUs (AMD EPYC).", "r²SCAN+rVV10 relaxation in VASP, 6 runs (98 to 103 atoms): 430 to 811 s each on 16 vCPUs (AMD EPYC, Intel Xeon).", "r²SCAN response to a field in VASP, 4 runs (98 to 103 atoms): 870 to 2,704 s each on 16 vCPUs (AMD EPYC, Intel Xeon).", "r²SCAN+rVV10 force constants in VASP, 4 runs (98 to 103 atoms): 635 to 892 s each on 16 vCPUs (AMD EPYC).", "r²SCAN+rVV10 elastic constants in VASP, 6 runs (98 to 103 atoms): 757 to 1,042 s each on 16 vCPUs (AMD EPYC, Intel Xeon).", "HSE06 levels in VASP, 4 runs (98 to 103 atoms): 199 to 292 s each on 16 vCPUs (AMD EPYC, Intel Xeon).", "r²SCAN optical spectrum in VASP, 4 runs (98 to 103 atoms): 674 to 1,210 s each on 16 vCPUs (AMD EPYC, Intel Xeon)."]}